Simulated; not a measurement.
{"formula": "LiBaVF6", "space_group": "C2", "property": "orbital make-up of the electronic states", "method": {"name": "r²SCAN+U (U = 1 eV on V), with Löwdin's projections of the states", "program": "our DFT code", "known_error": "In our tests on eleven compounds of Cr to Ni, VASP's U, which acts on other orbitals than our DFT code's, gave the d states 1 to 9 points more of the valence edge, in one made the lowest empty state another band's, and moved the d states' centre up by up to 0.4 eV and the anion's p down by up to 0.6 in the five where those were compared, while another choice of orbitals often changes a share by 10 to 60% of itself."}, "notes": ["Our DFT code projects the states on free atoms' orbitals, made orthogonal by Löwdin's method, and our own script averages over energy, so counts and shares are approximate.", "A shell's centre is the mean energy of the middle 80% of its filled states, over all its element's atoms, and its marks are the means around their 10% and 90% points. Its count includes its share of the bonds, so a formally empty shell has one too.", "What a shell has below the lowest energy that is counted, as in the 2s bands of N, O and F, is left out, so its count can be short.", "Energies are from the valence-band top, and states are counted down to −12 eV, or −17 for Ba 5p. A shell may have gaps between its marks, so its centre is a mean and needn't be a level. Weight in a distant band can pull a mark far out, and the centre too.", "The U lowers the filled states of the shell that it acts on and raises the empty ones, so these figures depend on its size.", "The shares of the highest filled and the lowest empty state are means over any states that are degenerate with them. Those within 0.3 eV can differ, since a flatter band nearby can outweigh that state.", "The rest of the states lies in shells that aren't named, such as most elements' outer s, or in no orbital, as between the atoms. Most metals' empty p shells aren't projected on, so their neighbours' counts and shares take in part of that weight.", "The empty d shell of Ba is projected on for the shares, and not for the counts.", "The d shell of Ba is wide enough to take in part of the neighbours' states, so its weight in the filled states can be too high.", "These states are calculated without spin–orbit coupling, which would split Ba 5p.", "The remaining notes are on the crystal's structure and ground state.", "The crystal's structure is within 0.1 Å of space group P312.", "In our tests on five chlorides and bromides, the gap in r²SCAN with a U was up to 1.5 eV too narrow. We have tested no fluoride, whose gap may be several eV too narrow.", "r²SCAN+U can choose the wrong magnetic order, or give one to a crystal that really has none.", "With a U, an order of the d orbitals can distort a crystal far more than it really does."], "caution": "The crystal's structure or ground state is in some doubt; see the notes after the results.", "values": {"filled_shells": {"Ba 5p": {"electrons_per_atom": 5.9, "centre_eV": -11.65, "lower_mark_eV": -11.7, "upper_mark_eV": -10.3}, "V 3d": {"electrons_per_atom": 2.9, "centre_eV": -2.35, "lower_mark_eV": -5.8, "upper_mark_eV": 0.0}, "F 2p": {"electrons_per_atom": 5.7, "centre_eV": -4.66, "lower_mark_eV": -5.8, "upper_mark_eV": -3.7}}, "shares_within_0.3_eV_of_the_valence_band_top_percent": {"V 3d": 81, "F 2p": 17, "Ba 5d": 1, "the rest": 1}, "shares_within_0.3_eV_of_the_conduction_band_bottom_percent": {"V 3d": 88, "F 2p": 10, "the rest": 1}, "shares_of_the_highest_filled_state_percent": {"V 3d": 79, "F 2p": 20, "the rest": 1}, "shares_of_the_lowest_empty_state_percent": {"V 3d": 88, "F 2p": 10, "the rest": 1}, "other_spins_edge_below_the_valence_band_top_eV": 3.49, "other_spins_edge_above_the_conduction_band_bottom_eV": 1.25, "top_and_bottom_have_opposite_spins": false}, "structure": {"cell": {"a": 5.276, "b": 9.073, "c": 5.577, "beta": 90.47}, "sites": [["Li", "2a", 0, 0, 0], ["Ba", "2b", 0, 0.3321, 0.5], ["V", "2a", 0, 0.6653, 0], ["F", "4c", 0.1182, 0.8275, 0.2002], ["F", "4c", 0.1823, 0.5276, 0.2011], ["F", "4c", 0.1974, 0.1479, 0.1991]], "relaxed_in": "r²SCAN+U (U = 1 eV on V)", "starting_structure": "a calculated one from the Alexandria database"}, "ground_state": {"method": "r²SCAN+U", "program": "our DFT code", "energy_above_hull_meV_per_atom": 23, "magnetic_order": "ferromagnetic", "kind_of_order_is_decided_in_this_method": false}, "notes_on_the_results": {"notes": ["The highest energy at which Ba 5p holds most of the states is −11.52 eV, and the next band begins 5.35 eV above that.", "The remaining notes are on the crystal's structure and ground state.", "The crystal's relaxation began in space group P312 with 9 atoms in the primitive cell, and didn't keep that symmetry.", "The magnetic order is undecided, since the lowest states are too close to rank with confidence.", "The electrons with a U may settle in several states, and this is the lowest that a search found in this cell."]}, "run_times": {"this_property": ["Our DFT code, r²SCAN+U single point with density of states, 2 runs (9 atoms, 180 k-points, 1,440-point k-mesh for the density of states, spin-polarised): 57 to 67 s each on 16 vCPUs (Intel Xeon).", "Of these, the runs added for the analysis of the shells (methods run: r²SCAN+U) used 15 vCPU-minutes.", "Of these, the runs added for the analysis of the band edges (methods run: r²SCAN+U) used 18 vCPU-minutes.", "A calculation may also rest on runs that weren't added for it."]}}